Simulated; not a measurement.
{"what": "Modifying a surface, as before an etch: added S, on bare Ge(100), with buckled dimers (p(2×2))", "coverage": "8 S atoms in the cell, which is 6.3 per nm², or 1 for each (1×1) cell of the unreconstructed face", "series": "The coverage changes, through 1, 2, 4, 8, 12 and 16 in the cell.", "method": "Plane-wave PAW DFT in our DFT code, with a smooth cutoff centred on 570 eV, a Γ-centred 3×3 mesh, a dipole correction, and Gaussian smearing of 0.02 eV, extrapolated to zero. Slabs and gases were relaxed in r²SCAN+rVV10. RPBE, rev-vdW-DF2 and HSE06 are single points on the r²SCAN+rVV10 structures and lattice, and of those only rev-vdW-DF2 has dispersion. The cell keeps the untreated lattice, so a modified layer can be strained. Energies have no zero-point, thermal or spin–orbit terms, and none is a barrier. Each slab's energy had a search for lower electronic states, spin-polarised ones included (a lighter one in HSE06). Each gas is the lowest of a few shapes, in each functional's own lowest spin, which needn't be the measured ground state.", "starting_surface": "Ge₅₆H₁₆, over 128.0 Å². The slab was cut from the bulk crystal, with 7 atomic layers and an H-capped back. The lowest 2 layers and their H are held. The p(2×2) buckling stands in for the real face's closely related c(4×2).", "search": "Basin hopping with short anneals, on the learned potentials PET-MAD-XS and PET-MAD-S (1.6), which have no spin, tried 8,459 structures, with the added atoms on the surface, in its bonds and beneath it. From the lowest, 200 more were tried on another learned potential. The lowest structures on like materials, at a neighbouring coverage (after a further search) and with other added elements were also tried here, first on a learned potential. The surface's own atoms could move, but none was added or lost. A structure didn't count if a molecule had come off, if two like added atoms had bonded, if one lay among the held atoms, or if it stood over 6 Å above the starting top. DFT calculated 20 of them and relaxed 11, with PET-MAD-S choosing the optimiser's steps. The lowest in this cell needn't be the real surface's form, nor one that it can reach.", "known_errors": "This kind's check against measurements passed for structures, and missed for energies and levels. In r²SCAN+rVV10, 25 bond lengths of adatoms on metals, Si and Ge were off by a mean 1.3% (0.03 Å), and the commonest site was right in all 30 layers, though for I on Ni(100) the lowest structure was a rebuilt one, and not the measured overlayer. It overbound H, O, Cl and I on metals by a mean 12% of the bond to the free atom (0.41 eV in 14 cases, against a mark of 8%), and by 28% in the four with a halogen. On those 14, rev-vdW-DF2 erred by 12% and RPBE by 5%. They take the lowest calculated coverage, which can be below the measured one. In r²SCAN+rVV10, eight changes of a work function, ionisation energy or electron affinity were off by a mean 38% (0.51 eV, against a mark of 25%), and 11 of 12 measured signs were right. The largest error was 87% (2.6 eV), for O on diamond, where the search found a rebuilt layer that the real surface needn't have. No binding energy was checked on a semiconductor. Against nine measured enthalpies of reactions among main-group gases, the bare electronic energies were off by a mean 2% (0.16 eV) in r²SCAN+rVV10, 8% in RPBE, 5% in rev-vdW-DF2 and 2% in HSE06. Against four of tungsten's fluorides, which also lack spin–orbit coupling, r²SCAN+rVV10 overbound by a mean 7% (0.9 eV). Removal energies haven't been checked against measurements, and aren't etch rates. They can jump by several eV between coverages, with how well the hole heals. Of about 1,600 whose remaining atoms another calculation also reached, a fifth were over 10% lower with the rest in its lowest known form. RPBE's removal energies can be far below the others'. In one test each on Si, TiN and HfO₂, relaxing the slabs in RPBE at its own volume raised them by 1, 5 and 19% (up to 0.65 eV), which closed under a fifth of that difference. A second search, twice as hard and from another seed, ended over 0.05 eV a cell above or below the first in 3 of 78 plain overlayers, and in 33 of 76 rebuilt layers. Those 33 differed by a median 3% of the mean reaction energy (0.04 eV), and four by over 10%. On the same structures and one k-point, VASP differed from our DFT code by a mean 0.7% in both 173 reaction energies (0.01 eV) and 100 removal energies (0.03 eV). Lower structures can still have been missed. A rebuilt layer's shift of levels depends on the structure that its search ended in, which all the methods share. In 76 such layers a second search moved it by a mean 22% (0.24 eV) in r²SCAN+rVV10, and by up to 2 eV, with a change of sign. It moved 78 plain overlayers' shifts by a mean 4%, and seven of those by 0.05 to 0.5 eV.", "lowest_structure_in_r²SCAN+rVV10": "Back bonds broken in the cell: 6. Added atoms that lie beneath a neighbour: 0. Atoms other than H, N, O, S and halogens that lie over 1.2 Å from the starting places that they best match: 3 Ge (up to 4.6 Å). New bonds among the surface's own atoms: 1 Ge–Ge.", "reaction_energies_eV (negative is downhill)": [{"reaction": "1/2 S₂(g) → S(surface)", "mean_from_the_starting_surface": {"r²SCAN+rVV10": -1.85, "RPBE": -1.36, "rev-vdW-DF2": -1.71, "HSE06": -1.68}, "methods_on_its_sign": "they agree", "mean_from_4_to_8_in_the_cell": {"r²SCAN+rVV10": -1.92, "RPBE": -1.41, "rev-vdW-DF2": -1.77, "HSE06": -1.76}}, {"reaction": "S(g) → S(surface)", "mean_from_the_starting_surface": {"r²SCAN+rVV10": -4.28, "RPBE": -3.7, "rev-vdW-DF2": -4.17, "HSE06": -4.01}, "methods_on_its_sign": "they agree"}, {"reaction": "H₂S(g) → S(surface) + H₂(g)", "mean_from_the_starting_surface": {"r²SCAN+rVV10": -1.03, "RPBE": -0.6, "rev-vdW-DF2": -0.95, "HSE06": -0.74}, "methods_on_its_sign": "they agree"}], "taking_off_an_atom": {"about": "The energy to take one atom of the surface into the gas, alone or with ligands from within 5 Å. PET-MAD-S ranked up to 12 unlike atoms that have enough within that reach, mostly with only their own and the nearest others, and DFT relaxed what the easiest of those left behind. That had no further search, so each value is an upper bound on its reaction's energy in this cell. A lone atom was taken from a modified site. Bonds and moves are net changes, since a like atom can drop into the hole. Only these products were tried.", "from_this_surface": [{"leaves_as": "Ge(g)", "its_unpaired_electrons_in_r²SCAN+rVV10": 2, "energy_eV": {"r²SCAN+rVV10": 4.9, "RPBE": 3.92, "rev-vdW-DF2": 4.44, "HSE06": 4.67}, "methods_on_the_sign": "they agree", "bonds_cut": {"Ge–Ge": 2, "Ge–S": 1}, "net_bonds_gained_by_the_rest": {"Ge–Ge": 1, "Ge–S": 1}, "atoms_tried": 10, "largest_move_of_the_rest_Å": 1.2}, {"leaves_as": "GeS(g)", "its_unpaired_electrons_in_r²SCAN+rVV10": 0, "energy_eV": {"r²SCAN+rVV10": 2.59, "RPBE": 1.06, "rev-vdW-DF2": 1.9, "HSE06": 2.14}, "methods_on_the_sign": "they agree", "bonds_cut": {"Ge–Ge": 2, "Ge–S": 2}, "net_bonds_gained_by_the_rest": {"Ge–S": 2}, "its_ligands": "It had 1 of its 1 ligand already.", "atoms_tried": 12, "largest_move_of_the_rest_Å": 2.1}], "from_the_starting_surface": [{"leaves_as": "Ge(g)", "its_unpaired_electrons_in_r²SCAN+rVV10": 2, "energy_eV": {"r²SCAN+rVV10": 5.17, "RPBE": 4.04, "rev-vdW-DF2": 4.58, "HSE06": 4.93}, "methods_on_the_sign": "they agree", "bonds_cut": {"Ge–Ge": 3}, "atoms_tried": 4, "largest_move_of_the_rest_Å": 0.74}]}, "the_modified_layer": {"about": "All in r²SCAN+rVV10, as means over each group. For the surface's own atoms, two numbers are the values before and after the modification. Bonds are judged by distance. A back bond joins two of the starting surface's atoms, other than H and terminal groups, and counts as broken once it's 25% longer or another atom has gone into it. ICOHP (more negative for a stronger covalent bond, and not a bond energy) and the bond order ICOBI come from our DFT code's own, still provisional projection, and compare only between bonds of the same elements. Bader's charges are left out where their basins are in doubt. Löwdin's depend on the projection, and show only trends.", "added_atoms": [{"atoms": "8 S, bonded to 2 Ge", "height_over_those_Å": 1.25, "Bader_charge_e": -0.73, "Löwdin_charge_e": -0.23, "S–Ge": {"length_Å": 2.27, "range_Å": [2.18, 2.35], "ICOHP_eV": -5.8, "ICOBI": 0.94}}], "lowest_and_highest_added_atom_over_the_starting_top_Å": [-0.42, 1.69], "mean_distance_to_the_nearest_like_added_atom_Å": {"S": 3.51}, "the_surface's_atoms": [{"atoms": "4 Ge, bonded to 1 S of the added atoms", "rise_Å": 0.11, "Bader_charge_e": [0.0, 0.39], "change_of_Löwdin_charge_e": 0.14, "back_bonds_an_atom": {"before": 3.5, "kept": 2.5, "broken": 1.0, "new": {"Ge": 0.2}}, "kept_back_bonds": {"to": "Ge", "length_Å": [2.476, 2.487], "ICOHP_eV": [-4.98, -4.86], "ICOBI": [0.873, 0.828]}}, {"atoms": "6 Ge, bonded to 2 S of the added atoms", "rise_Å": 0.3, "Bader_charge_e": [0.07, 0.73], "change_of_Löwdin_charge_e": 0.35, "back_bonds_an_atom": {"before": 3.0, "kept": 1.7, "broken": 1.3, "new": {"Ge": 0.2}}, "kept_back_bonds": {"to": "Ge", "length_Å": [2.475, 2.475], "ICOHP_eV": [-5.05, -4.99], "ICOBI": [0.898, 0.822]}}], "broken_back_bonds_in_the_cell": 6}, "levels_eV": {"about": "The edges are the highest filled and lowest empty levels on the mesh, from the vacuum over the top face. The whole slab's are often states of its untreated back, so the upper half's take only levels with a third or more of their weight above about the starting slab's middle, and can jump by 1 eV or more as a level crosses that share. They are a thin slab's, which may be surface states, and aren't the bulk's ionisation energy or electron affinity.", "edges": {"r²SCAN+rVV10": {"before": {"whole_slab": [-4.97, -4.65], "upper_half": [-4.97, -4.65]}, "after": {"whole_slab": [-5.54, -5.16], "upper_half": [-5.54, -5.16]}}, "HSE06": {"before": {"whole_slab": [-5.07, -4.41], "upper_half": [-5.07, -4.41]}, "after": {"whole_slab": [-5.75, -4.95], "upper_half": [-5.75, -4.95]}}}, "rise_of_the_vacuum_level_over_the_held_atoms'_potential": {"r²SCAN+rVV10": 0.79, "RPBE": 0.83, "rev-vdW-DF2": 0.85, "HSE06": 0.88}}, "other_structures": {"others_that_r²SCAN+rVV10_relaxed_to_within_0.01_to_0.2_eV_a_cell": 1, "some_with_other_sites_or_bonds (which needn't be the next lowest)": [{"r²SCAN+rVV10_energy_above_this_one_eV_a_cell": 0.17, "added_atoms": "7 S bonded to 2 Ge; 1 S bonded to 2 Ge, with at least one of those over 0.6 Å above it. Broken bonds of the surface's own: 6. New ones: 1."}]}, "structure": {"about": "Relaxed in r²SCAN+rVV10, in Cartesian Å, and without its 48 deepest atoms.", "cell": [[11.313, 0.0, 0.0], [0.0, 11.313, 0.0], [0.0, 0.0, 29.0]], "added": ["S 10.57 0.48 13.37", "S 7.09 10.99 12.93", "S 1.54 4.04 12.73", "S 4.13 1.60 12.71", "S 1.57 9.55 12.68", "S 6.91 4.49 12.63", "S 4.36 7.16 12.61", "S 8.60 8.27 11.26"], "others": ["Ge 8.63 1.19 12.63", "Ge 0.06 5.68 11.93", "Ge 0.20 10.89 11.47", "Ge 5.50 0.39 11.41", "Ge 2.80 2.85 11.35", "Ge 5.62 5.81 11.27", "Ge 2.91 8.34 11.26", "Ge 8.17 3.22 11.24", "Ge 10.08 4.39 10.16", "Ge 1.33 6.89 10.08", "Ge 4.32 9.94 10.07", "Ge 1.39 1.31 10.05", "Ge 9.83 9.73 10.01", "Ge 4.20 4.29 9.93", "Ge 7.19 7.14 9.90", "Ge 6.95 1.59 9.85", "Ge 11.26 2.79 8.69", "Ge 8.47 0.02 8.66", "Ge 0.04 8.41 8.61", "Ge 2.85 11.29 8.61", "Ge 8.57 5.61 8.59", "Ge 5.69 8.55 8.58", "Ge 2.78 5.68 8.55", "Ge 5.57 2.94 8.43"]}, "beyond_DFT": {"method": "The RPA is exact exchange and the random-phase approximation's correlation on PBEsol's orbitals, in our DFT code, as single points without spin on the r²SCAN+rVV10 structures, and rSE adds renormalised single excitations. The slabs have one shifted k-point, or 2×2 where that needed a large correction, and 10 Å or more of vacuum, and the response a cutoff of 200 eV, with our DFT code's own corrections for the mesh and that cutoff. A 2×2 mesh moved three such energies by at most 2%, and six with large corrections by 1 to 22% (about 0.02 eV at most). 400 eV moved three on Si(100) by about 1%. These values haven't been checked against measurements.", "k_mesh": "1×1", "reaction": "H₂S(g) → S(surface) + H₂(g)", "mean_from_the_starting_surface_eV": {"RPA": -0.96, "RPA+rSE": -1.14}}, "run_times": ["r²SCAN+rVV10 relaxation of the starting surface in our DFT code, with other functionals' single points (72 atoms): 644 s on 16 vCPUs (AMD EPYC).", "r²SCAN+rVV10 relaxations of a gas in our DFT code, with other functionals' single points, 6 runs (1 to 3 atoms): 29 to 671 s each on 8 vCPUs (AMD EPYC, Intel Xeon).", "relaxations with the treatment undone, on the learned potential PET-MAD-S (1.6): 34 s on 16 vCPUs (AMD EPYC 9755).", "r²SCAN+rVV10 relaxations of the surfaces that products leave behind, in our DFT code, with other functionals' single points, 2 runs (71 to 78 atoms): 2,861 to 11,064 s each on 16 vCPUs (AMD EPYC, Intel Xeon).", "HSE06 single points in our DFT code, from r²SCAN+rVV10's states (71 atoms): 132 s on one H200.", "basin hopping on the learned potentials PET-MAD-XS and PET-MAD-S (1.6), 3 runs (80 atoms): 1,062 to 1,321 s each on 16 vCPUs (AMD EPYC, Intel Xeon).", "random changes to structures, with no calculation: 8 s on 4 vCPUs (AMD EPYC).", "relaxations with a learned potential, and not DFT, 4 runs (80 atoms): 1 to 9 s each on one shared H100.", "r²SCAN+rVV10 relaxations of a coverage's candidates in our DFT code, with other functionals' single points (80 atoms): 8,780 s on 16 vCPUs (Intel Xeon).", "HSE06 single points in our DFT code, from r²SCAN+rVV10's states (80 atoms): 131 s on one H100.", "the RPA on PBEsol's orbitals, in our DFT code, 3 runs (2 to 80 atoms): 11 to 56 s each on one H100.", "the RPA on PBEsol's orbitals, in our DFT code (72 atoms): 50 s on one H200."]}